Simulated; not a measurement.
{"formula": "MgIr2Ga2", "space_group": "P4/mbm", "property": "orbital make-up of the electronic states", "method": {"name": "r²SCAN, with Löwdin's projections of the states", "program": "our DFT code", "known_error": "In our tests on 61 crystals, our DFT code and VASP agreed within 0.05 eV on a centre and 1 point on a share nine times in ten, but another choice of orbitals often changes a share by 10 to 60% of itself, and typically moves a centre by 0.1 eV, or by 0.3 for an early metal's d and 0.7 for a metal's p."}, "notes": ["Our DFT code projects the states on free atoms' orbitals, made orthogonal by Löwdin's method, and our own script averages over energy, so counts and shares are approximate.", "A shell's centre is the mean energy of the middle 80% of its filled states, over all its element's atoms, and its marks are the means around their 10% and 90% points. Its count includes its share of the bonds, so a formally empty shell has one too.", "Energies are from the Fermi level, and states are counted down to −12 eV, or −17 for Ga 4s and Ga 4p. A shell may have gaps between its marks, so its centre is a mean and needn't be a level. Weight in a distant band can pull a mark far out, and the centre too.", "Densities of states are of both spins, and are converged to about 5%, except beside narrow peaks and in dips. Those at the Fermi level are averaged over about 0.1 eV, so beside a steep edge they take in its tail.", "The rest of the states lies in shells that aren't named, such as most elements' outer s, or in no orbital, as between the atoms. Most metals' empty p shells aren't projected on, so their neighbours' counts and shares take in part of that weight.", "These states are calculated without spin–orbit coupling, which would split Ir 5d."], "values": {"filled_shells": {"Ir 5d": {"electrons_per_atom": 8.2, "centre_eV": -2.95, "lower_mark_eV": -5.4, "upper_mark_eV": -1.3}, "Ga 4s": {"electrons_per_atom": 1.1, "centre_eV": -7.71, "lower_mark_eV": -10.2, "upper_mark_eV": -3.9}, "Ga 4p": {"electrons_per_atom": 2.4, "centre_eV": -4.34, "lower_mark_eV": -8.3, "upper_mark_eV": -1.2}}, "states_at_the_fermi_level_per_eV_per_atom": 0.22, "mean_states_per_eV_per_atom_in_ranges_from_the_fermi_level": {"−1.5 to 0 eV": 0.43, "−0.3 to 0 eV": 0.24, "0 to 0.3 eV": 0.22, "0 to 1.5 eV": 0.27}, "shares_at_the_fermi_level_percent": {"Ir 5d": 53, "Ga 4p": 28, "Ga 4s": 3, "the rest": 16}, "states_at_the_fermi_level_per_eV_per_atom_of_its_element": {"Ir 5d": 0.29, "Ga 4s": 0.015, "Ga 4p": 0.15}}, "structure": {"cell": {"a": 7.205, "c": 2.943}, "sites": [["Mg", "2a", 0, 0, 0], ["Ir", "4g", 0.1483, 0.6483, 0], ["Ga", "4h", 0.3505, 0.8505, 0.5]], "relaxed_in": "r²SCAN", "starting_structure": "a calculated one from the Alexandria database"}, "ground_state": {"method": "r²SCAN", "program": "our DFT code", "energy_above_hull_meV_per_atom": 33, "magnetic_order": "none"}, "notes_on_the_results": {"notes": ["Within 1.5 eV of the Fermi level the density of states, per eV and atom and averaged over about 0.1 eV, is highest (1.02) at the lower end of that range. Within 1.5 eV of the Fermi level it is lowest (0.22) at +0.25 eV.", "The remaining notes are on the crystal's structure and ground state.", "Another structure of this formula, one from OQMD in space group P4/mbm too but with its atoms arranged differently, lies 17 meV per atom below the crystal."]}, "run_times": {"this_property": ["Our DFT code, r²SCAN single point with density of states (10 atoms, 300 k-points, 1,782-point k-mesh for the density of states): 15 s on 16 vCPUs (AMD EPYC)."]}}